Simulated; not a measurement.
{"material": "amorphous SiO₂/largely crystalline HfO₂ with an oxide layer of 75% B and 25% Lu", "family": "dipole layers between amorphous silica and largely crystalline hafnia", "design": {"dopant": "Lu", "codopant": "B", "share": 75}, "added_cations_1e14_per_cm2": {"B": 5.44, "Lu": 1.81}, "method": "Learned potentials made this structure. NEP89 quenched the two films, and PET-MAD relaxed them, and then, with every mass set to 25 u, melted the middle of the stack at 5000 K, held it at 3200 K for 4.5 ps, cooled it to 1400 K in 9 ps and then to 100 K, and relaxed it. r²SCAN at 500 eV (PAW, Γ point, dipole correction) then relaxed it for up to 12 steps, towards 0.12 eV/Å. Atoms tagged 0 stayed where the potentials put them, and those tagged 2 moved as one body. The undoped stacks' and crystalline oxides' values were calculated beforehand in the DFT code, with the same PAW files. A threshold shift is the vacuum step of a blank, which is the same stack with a layer of HfO₂, less this stack's.", "check_against_measurements": "This method missed its check: for six elements, differences between mean shifts were 0.32 V off, where 0.25 was allowed and predicting no change gives 0.44. That supports a large change's direction, and not its size. The other quantities are unchecked. No measured shift was compared for B. No measured shift was compared for Lu.", "limits": "There is no silicon channel, gate metal or fixed charge, and the layer was put at the interface by hand. The potentials have no explicit long-range electrostatics. PET-MAD's energies favour large dipoles more than r²SCAN's do, so it probably exaggerates differences between layers. The slab's free faces can set its gap. The melt's height is fixed by an assumed volume for each oxide, which the added thickness mostly repeats.", "note": "This is one small glass. Its step scatters from glass to glass by 0.6 to 1.2 V, depending on the layer, so only the mean of many is a prediction. A state's shares are as the DFT code divides it among the atoms, and another division would give other shares.", "zero_of_the_shifts": "The blank only adds HfO₂ to HfO₂, which should shift nothing, yet its vacuum step lies 0.26 ± 0.05 V from that of the stack with no layer, for an unknown cause. So the zero of these shifts is unsure by about that much, and those from the blank were mostly more negative than the measured ones. This layer's mean shift is negative from the blank and positive from the stack with no layer, so the calculation doesn't show which way it moves a threshold.", "threshold_shift_of_all_cells_V": {"mean": -0.133, "standard_error": 0.079, "cells": 128, "mean_from_the_stack_with_no_layer": 0.132}, "r2SCAN": {"vacuum_step_hafnia_less_silica_eV": -1.816, "slab_gap_eV": 3.833, "highest_filled_state_shares": {"Si": 0.01, "O": 0.92, "Hf": 0.01, "Lu": 0.05, "B": 0.0}, "lowest_empty_state_shares": {"Si": 0.0, "O": 0.39, "Hf": 0.61, "Lu": 0.0, "B": 0.0}, "threshold_shift_V": -0.097, "largest_force_left_eV_per_angstrom": 0.853, "dopants": {"B": {"effective_coordination_number": 2.96, "oxygen_bond_angstrom": 1.362, "share_of_its_oxygens_on_Si": 0.62, "share_of_its_oxygens_on_Hf": 0.31}, "Lu": {"effective_coordination_number": 5.0, "oxygen_bond_angstrom": 2.182, "share_of_its_oxygens_on_Si": 0.42, "share_of_its_oxygens_on_Hf": 0.75}}, "Si_O_Si_bridges": 40, "oxygens_on_one_Si": 16, "O_O_bonds": 0}, "structure_from_the_learned_potentials": {"cell_angstrom": [10.5, 10.5, 29.0], "elements": "Si Si O O O O Si Si O Si Si Si O O Si O O O O O Si Si Si O Si Si O O Si Si O Si O O O O O Si Si O O O O O O O O O O O Si O Si O O O Si O O O Si O O O O O O O O Si Si O O O O O O O O Hf Hf O Hf Hf O O Hf O O Hf Hf O O O Hf O O O O O O O Hf O O Hf Hf Hf Hf O O Hf Hf O O O Hf Hf O O O O O O Hf O O Hf Hf O O O O Hf O O Hf O O O Hf O Hf O O O O O Lu B B O O B O O Lu B O B O O B O", "tags": "01010001011101111101010101100000111011110001101110110101101000011001101012222211222222211221121212121111111222211221222111212212121221111122111111111111111111111111", "positions_angstrom": [[0.085, 1.847, 6.496], [1.236, 6.863, 10.043], [5.733, 1.923, 9.158], [1.015, 3.464, 12.393], [9.48, 2.924, 5.864], [9.494, 8.159, 6.435], [8.336, 3.964, 6.491], [10.139, 10.315, 9.519], [6.788, 7.422, 6.206], [1.568, 0.552, 11.783], [5.696, 2.507, 10.748], [5.308, 0.181, 12.736], [6.843, 3.628, 5.917], [0.034, 8.067, 17.774], [4.821, 8.124, 11.458], [3.519, 7.498, 12.18], [6.117, 7.668, 12.296], [9.165, 9.171, 10.142], [8.656, 5.58, 6.387], [7.341, 0.623, 15.138], [0.212, 9.227, 6.786], [0.195, 4.328, 11.344], [4.4, 2.756, 8.763], [10.032, 3.605, 10.074], [8.275, 7.118, 6.867], [8.955, 7.59, 9.825], [1.117, 7.92, 11.242], [4.267, 8.167, 5.424], [3.259, 9.254, 6.174], [3.869, 7.798, 8.542], [1.657, 8.867, 6.063], [5.261, 3.991, 6.178], [6.917, 5.309, 12.71], [8.332, 6.994, 11.187], [3.287, 2.954, 16.088], [4.216, 2.88, 5.552], [0.261, 0.754, 12.665], [6.512, 0.779, 16.484], [7.465, 6.828, 12.552], [4.286, 3.338, 10.31], [1.594, 2.156, 5.946], [10.28, 0.24, 6.299], [2.362, 7.375, 8.97], [4.812, 7.822, 9.866], [4.798, 9.736, 11.553], [8.092, 7.309, 8.488], [9.021, 1.119, 9.503], [2.346, 9.806, 12.394], [7.843, 3.209, 13.903], [3.715, 9.208, 7.745], [7.826, 4.019, 12.45], [9.891, 6.636, 15.77], [5.203, 6.975, 6.103], [7.12, 3.225, 11.189], [8.313, 3.641, 8.072], [5.422, 6.085, 19.829], [2.083, 8.218, 12.509], [0.012, 2.103, 8.097], [10.284, 6.789, 9.362], [4.516, 6.73, 7.543], [3.172, 1.799, 6.223], [5.078, 5.465, 5.478], [3.427, 1.845, 7.834], [9.319, 4.604, 12.194], [1.293, 5.394, 10.773], [3.462, 0.288, 5.667], [4.916, 3.97, 7.79], [9.814, 1.908, 14.414], [5.373, 1.649, 12.08], [9.313, 2.744, 8.965], [3.443, 4.194, 15.023], [0.502, 9.185, 8.405], [3.274, 9.26, 15.882], [4.166, 4.35, 21.763], [1.689, 2.594, 23.521], [4.498, 6.099, 23.575], [9.748, 2.592, 23.575], [1.689, 6.097, 23.522], [5.452, 9.789, 19.285], [9.161, 6.165, 17.868], [3.055, 9.596, 22.048], [6.938, 9.598, 23.519], [5.643, 7.845, 23.149], [0.392, 4.341, 23.15], [4.166, 0.847, 21.764], [1.638, 7.847, 21.562], [0.391, 7.843, 23.149], [5.246, 4.529, 17.815], [7.741, 6.009, 15.989], [0.394, 0.842, 23.151], [8.306, 9.595, 22.048], [0.258, 2.619, 19.603], [2.584, 5.488, 15.529], [9.418, 0.844, 21.763], [3.889, 2.734, 17.936], [6.888, 7.843, 21.562], [10.281, 0.856, 17.892], [1.689, 9.594, 23.521], [7.994, 9.648, 19.943], [6.94, 6.098, 23.522], [7.891, 4.387, 18.015], [2.763, 9.475, 19.791], [6.559, 4.386, 19.486], [2.727, 4.437, 18.143], [8.057, 2.504, 19.801], [1.302, 7.855, 19.461], [1.26, 4.404, 19.46], [3.055, 6.098, 22.048], [5.641, 0.845, 23.15], [4.497, 9.595, 23.575], [6.936, 2.594, 23.52], [3.859, 9.358, 17.971], [9.312, 9.598, 18.35], [9.749, 6.093, 23.573], [1.638, 4.346, 21.565], [5.459, 2.537, 19.483], [8.305, 2.592, 22.049], [8.306, 6.093, 22.048], [4.495, 2.599, 23.576], [7.562, 0.49, 17.727], [2.599, 7.638, 17.842], [10.407, 4.385, 17.797], [9.416, 4.341, 21.764], [2.999, 0.814, 17.997], [3.055, 2.598, 22.048], [6.888, 0.845, 21.564], [2.746, 2.562, 19.876], [5.64, 4.347, 23.151], [9.313, 2.736, 18.105], [6.886, 4.347, 21.565], [7.953, 6.148, 19.821], [1.638, 0.848, 21.563], [9.416, 7.844, 21.761], [6.606, 7.845, 19.408], [8.004, 7.961, 17.966], [2.701, 6.178, 19.971], [6.596, 0.9, 19.569], [0.141, 6.166, 19.489], [4.167, 7.847, 21.761], [9.748, 9.593, 23.575], [1.45, 0.903, 19.41], [0.233, 9.644, 19.776], [3.988, 6.073, 18.375], [5.152, 7.708, 17.922], [5.282, 10.174, 16.411], [2.582, 1.792, 11.996], [3.041, 3.532, 13.571], [0.973, 0.335, 10.295], [6.613, 4.196, 16.025], [2.254, 2.96, 12.661], [8.653, 6.6, 15.156], [6.838, 10.204, 13.024], [8.538, 2.883, 16.121], [4.283, 9.975, 15.369], [8.336, 7.138, 13.906], [1.435, 7.816, 13.875], [1.509, 7.213, 15.782], [9.883, 0.786, 13.642], [4.498, 0.028, 14.143], [8.758, 2.635, 14.818], [9.032, 10.228, 13.789], [5.812, 2.168, 16.824], [7.715, 10.474, 13.992], [4.989, 4.593, 14.902]]}, "structure_after_r2SCAN": {"cell_angstrom": [10.5, 10.5, 29.0], "elements": "Si Si O O O O Si Si O Si Si Si O O Si O O O O O Si Si Si O Si Si O O Si Si O Si O O O O O Si Si O O O O O O O O O O O Si O Si O O O Si O O O Si O O O O O O O O Si Si O O O O O O O O Hf Hf O Hf Hf O O Hf O O Hf Hf O O O Hf O O O O O O O Hf O O Hf Hf Hf Hf O O Hf Hf O O O Hf Hf O O O O O O Hf O O Hf Hf O O O O Hf O O Hf O O O Hf O Hf O O O O O Lu B B O O B O O Lu B O B O O B O", "tags": "01010001011101111101010101100000111011110001101110110101101000011001101012222211222222211221121212121111111222211221222111212212121221111122111111111111111111111111", "positions_angstrom": [[0.085, 1.847, 6.496], [1.225, 6.892, 10.03], [5.733, 1.923, 9.158], [0.802, 3.31, 12.198], [9.48, 2.924, 5.864], [9.494, 8.159, 6.435], [8.336, 3.964, 6.491], [10.14, 10.358, 9.573], [6.788, 7.422, 6.206], [1.497, 0.605, 12.01], [5.664, 2.527, 10.725], [5.34, 0.181, 12.612], [6.843, 3.628, 5.917], [-0.32, 8.265, 17.614], [4.832, 8.179, 11.369], [3.525, 7.552, 12.075], [6.098, 7.785, 12.268], [9.156, 9.201, 10.136], [8.656, 5.58, 6.387], [6.945, 0.878, 14.935], [0.212, 9.227, 6.786], [0.089, 4.392, 11.295], [4.4, 2.756, 8.763], [9.972, 3.74, 9.985], [8.275, 7.118, 6.867], [8.965, 7.626, 9.79], [1.102, 8.024, 11.154], [4.267, 8.167, 5.424], [3.259, 9.254, 6.174], [3.869, 7.798, 8.542], [1.657, 8.867, 6.063], [5.261, 3.991, 6.178], [6.814, 5.414, 12.576], [8.309, 7.02, 11.122], [3.031, 3.177, 15.93], [4.216, 2.88, 5.552], [0.319, 0.399, 13.081], [6.207, 0.943, 16.338], [7.418, 6.909, 12.453], [4.237, 3.322, 10.303], [1.594, 2.156, 5.946], [10.28, 0.24, 6.299], [2.362, 7.375, 8.97], [4.865, 7.803, 9.81], [4.858, 9.796, 11.378], [8.092, 7.309, 8.488], [9.009, 1.161, 9.538], [2.45, 9.859, 12.274], [7.663, 3.361, 13.828], [3.715, 9.208, 7.745], [7.722, 4.122, 12.361], [9.775, 6.723, 15.663], [5.203, 6.975, 6.103], [7.069, 3.282, 11.121], [8.313, 3.641, 8.072], [5.025, 6.258, 19.58], [2.106, 8.291, 12.387], [0.012, 2.103, 8.097], [10.285, 6.806, 9.338], [4.516, 6.73, 7.543], [3.172, 1.799, 6.223], [5.078, 5.465, 5.478], [3.427, 1.845, 7.834], [9.23, 4.68, 12.164], [1.232, 5.464, 10.855], [3.462, 0.288, 5.667], [4.916, 3.97, 7.79], [9.616, 2.022, 14.208], [5.341, 1.692, 12.067], [9.313, 2.744, 8.965], [3.281, 4.455, 14.952], [0.502, 9.185, 8.405], [3.017, 9.397, 15.694], [3.743, 4.528, 21.589], [1.266, 2.773, 23.346], [4.075, 6.278, 23.4], [9.325, 2.771, 23.401], [1.266, 6.275, 23.347], [5.075, 9.983, 19.13], [8.854, 6.328, 17.72], [2.632, 9.775, 21.874], [6.515, 9.776, 23.345], [5.22, 8.024, 22.975], [-0.031, 4.52, 22.976], [3.743, 1.026, 21.59], [1.215, 8.026, 21.388], [-0.032, 8.022, 22.975], [4.926, 4.708, 17.573], [7.61, 6.083, 15.806], [-0.029, 1.021, 22.976], [7.883, 9.774, 21.873], [-0.107, 2.79, 19.484], [2.741, 5.838, 15.746], [8.995, 1.022, 21.588], [3.554, 2.887, 17.793], [6.465, 8.021, 21.388], [9.961, 1.02, 17.754], [1.266, 9.773, 23.346], [7.603, 9.822, 19.772], [6.517, 6.277, 23.348], [7.564, 4.541, 17.868], [2.376, 9.686, 19.633], [6.173, 4.59, 19.295], [2.397, 4.542, 18.044], [7.682, 2.652, 19.65], [0.935, 8.037, 19.302], [0.903, 4.579, 19.307], [2.632, 6.277, 21.874], [5.218, 1.024, 22.976], [4.074, 9.774, 23.4], [6.513, 2.773, 23.345], [3.512, 9.568, 17.825], [8.953, 9.768, 18.201], [9.326, 6.272, 23.398], [1.215, 4.524, 21.39], [5.084, 2.726, 19.32], [7.882, 2.771, 21.874], [7.882, 6.272, 21.873], [4.072, 2.778, 23.402], [7.254, 0.636, 17.565], [2.245, 7.885, 17.696], [10.078, 4.538, 17.662], [8.993, 4.52, 21.59], [2.633, 0.995, 17.805], [2.632, 2.776, 21.873], [6.465, 1.024, 21.389], [2.371, 2.698, 19.727], [5.217, 4.526, 22.977], [8.98, 2.895, 17.995], [6.463, 4.526, 21.39], [7.557, 6.315, 19.666], [1.215, 1.026, 21.389], [8.994, 8.023, 21.586], [6.218, 8.009, 19.22], [7.654, 8.103, 17.81], [2.324, 6.367, 19.756], [6.234, 1.088, 19.397], [-0.233, 6.351, 19.329], [3.744, 8.026, 21.587], [9.325, 9.772, 23.4], [1.078, 1.066, 19.245], [-0.158, 9.813, 19.643], [3.595, 6.236, 18.06], [4.785, 7.906, 17.734], [5.0, 10.324, 16.303], [2.469, 1.852, 12.427], [2.521, 4.021, 13.573], [0.83, 0.463, 10.524], [6.396, 4.294, 15.855], [2.004, 3.091, 12.767], [8.56, 6.677, 15.017], [6.912, 10.265, 12.877], [8.346, 2.949, 16.0], [4.102, 10.023, 15.205], [8.302, 7.224, 13.782], [1.407, 7.838, 13.715], [1.346, 7.462, 15.653], [9.8, 0.729, 13.832], [4.484, -0.088, 13.966], [8.573, 2.737, 14.69], [8.904, 10.238, 14.202], [5.524, 2.326, 16.707], [7.577, 10.574, 14.001], [4.83, 4.656, 14.62]]}, "run_times": ["melt and quench of 2 cells with the learned potential PET-MAD, 64 runs (164 atoms): 1,990 to 3,538 s each on 4 vCPUs (AMD EPYC, Intel Xeon).", "r²SCAN relaxation, 128 runs (164 atoms): 103 to 1,039 s each on 16 vCPUs (AMD EPYC, Intel Xeon).", "HSE06 single point, 4 runs (164 atoms): 439 to 869 s each on 16 vCPUs (AMD EPYC, Intel Xeon)."]}